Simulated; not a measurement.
{"formula": "AgAlO2", "space_group": "Pna2_1", "property": "Bader charges", "method": {"name": "r²SCAN, with Bader's analysis of the density", "program": "our DFT code", "known_error": "In our tests on over 100 crystals, our DFT code's and VASP's mean charges of an element differed by 0.01 e in the median, and by about 0.3 e at most, in perchlorates, where our DFT code's match a calculation with all the electrons."}, "notes": ["A Bader charge is not an oxidation state: in a salt it's usually smaller, and in an alloy it also counts how the atoms share the space.", "Our own script averages the atoms' charges, and gives any maximum of the density on a bond between two like atoms of a non-metal or metalloid to those atoms.", "The remaining notes are on the crystal's structure and ground state.", "A real form can lie above another if it is made at high pressure or temperature. DFT can also misrank two forms, as r²SCAN puts rutile above anatase, and hcp Co above bcc.", "r²SCAN puts Cu's and Ag's filled d levels too high, so such a compound's gap is typically 0.8 to 1.5 eV too narrow, and can close."], "values": {"mean_charges_e": {"Ag": 0.61, "Al": 2.57, "O": -1.59}, "mean_basin_volumes_Å3": {"Ag": 18.5, "Al": 3.5, "O": 14.5}}, "structure": {"cell": {"a": 5.394, "b": 6.969, "c": 5.418}, "sites": [["Ag", "4a", 0.0534, 0.1351, 0], ["Al", "4a", 0.0644, 0.6246, -0.0004], ["O", "4a", 0.0313, 0.5682, 0.3142], ["O", "4a", 0.1216, 0.1735, 0.4353]], "relaxed_in": "r²SCAN", "starting_structure": "a measured one from the Crystallography Open Database"}, "ground_state": {"method": "r²SCAN", "program": "our DFT code", "energy_above_hull_meV_per_atom": 83, "magnetic_order": "none"}, "notes_on_the_results": {"notes": ["The remaining notes are on the crystal's structure and ground state.", "The crystal lies 83 meV per atom above another structure of this formula, a measured one (COD 1509232) in space group P6_3/mmc."]}, "run_times": {"this_property": ["Our DFT code, r²SCAN single point with Bader charges (16 atoms, 200 k-points): 31 s on 4 vCPUs (Intel Xeon)."]}}